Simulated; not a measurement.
{"material": "amorphous Ni₅₇W₄₃", "family": "amorphous metals", "design": {"base": "Ni", "second": "W", "second_percent": 43, "third": null, "third_percent": 0, "fourth": null, "fourth_percent": 0}, "nominal_atomic_percent": {"Ni": 57.0, "W": 43.0}, "method": "One cell of this glass, which learned potentials quenched from the melt and DFT then relaxed. One cell's values scatter about the glass's. So fast a quench leaves more disorder than a real glass has, and the composition may really crystallise or unmix. VASP then calculated the cells in r²SCAN at one k-point, without spin. A cell counts as relaxed if no force is over 0.15 eV/Å. For the moduli, our DFT code relaxed the atoms of this cell further, to a tolerance of 0.01 eV/Å, in r²SCAN at one k-point, at VASP's volume and with spin treated as in VASP. No atom moved by more than 0.02 Å. Our DFT code then relaxed the atoms again under each of six strains, at ±1%. A cell gives no moduli if an atom then moves by over 0.15 Å. One k-point is coarse for a metal, so a finer mesh could move the moduli either way. The moduli are Voigt's averages, an upper bound. Neighbours are counted within the mean of their solid-angle shells, and their means are over the atoms. The mean bond length averages each kind of bond's median. The formation energy is from the elements' crystals and molecules, whose runs had their own cutoff and k-meshes, with no correction.", "check_against_measurements": {"summary": "Against measurements on amorphous metals, this method's mean error, and its root-mean-square error in a change, were: density 3% high and 9% (31 cases); Young's modulus 9% low and 17% (58 cases, and 2 with no value). Over amorphous materials of all sorts, they were 1% high and 2% for 50 bond lengths, and 1% high and 13% for 53 coordination numbers. No formation energy or thermal conductivity was compared. Magnetisations were compared almost only for alloys rich in Fe, Co and Ni. The spins start parallel, so a dilute alloy can keep a moment here and really be no ferromagnet, as Co₄₅Y₅₅ did, with 0.12 T. Moduli for which DFT relaxed the atoms under strain, as here, weren't compared with measurements. In those that were, a learned potential proposed how the atoms shift, which relaxes them less fully, and so gives stiffer values. So this record's method is probably further below measured moduli, on average, than that comparison shows.", "properties": {"density": {"bar": "missed, with an error in a change of 9%, against a bar of 5.5% and 80% for predicting no change", "least_change_taken_as_resolved": "10%"}, "Young's modulus": {"bar": "unchecked", "least_change_taken_as_resolved": "22%"}}}, "atoms_in_the_cell": {"Ni": 57, "W": 43}, "density_g_per_cm3": 14.47, "youngs_modulus_gpa": 164.416, "mean_coordination": 12.3, "mean_bond_length_angstrom": 2.628, "formation_energy_ev_per_atom": 0.184, "bulk_modulus_gpa": 262.2, "shear_modulus_gpa": 58.91, "failures": [], "structure_from_the_learned_potential": {"cubic_cell_side_angstrom": 10.904, "positions_angstrom": {"Ni": [[10.625, 7.687, 10.823], [9.026, 0.189, 5.487], [8.765, 3.954, 10.374], [2.259, 9.529, 0.843], [2.531, 8.187, 3.183], [9.501, 1.482, 10.129], [4.052, 1.715, 6.064], [5.847, 5.968, 1.479], [2.1, 4.531, 1.087], [8.244, 3.599, 3.999], [6.426, 0.811, 6.55], [8.874, 8.824, 1.437], [7.618, 7.671, 8.558], [10.333, 4.575, 3.368], [6.874, 9.546, 4.907], [2.903, 6.388, 4.946], [4.61, 10.154, 6.4], [3.586, 4.125, 4.458], [3.396, 6.847, 7.989], [8.452, 0.294, 1.218], [2.45, 2.446, 7.942], [2.827, 4.671, 6.806], [9.917, 6.816, 2.259], [0.901, 9.286, 4.363], [6.901, 7.159, 5.363], [7.24, 4.803, 5.777], [3.708, 6.062, 2.658], [3.528, 1.854, 3.551], [9.924, 10.813, 3.069], [3.134, 1.322, 1.153], [8.156, 9.154, 6.763], [3.857, 10.272, 2.528], [10.797, 10.602, 8.832], [5.005, 2.216, 10.592], [6.784, 0.334, 10.419], [9.994, 8.194, 8.544], [5.796, 5.453, 3.866], [0.312, 3.256, 9.622], [1.137, 4.682, 5.112], [5.809, 3.18, 7.025], [0.667, 4.028, 7.489], [1.42, 5.756, 2.983], [3.446, 7.853, 10.23], [0.446, 0.455, 5.048], [3.931, 5.6, 0.113], [7.48, 2.337, 0.622], [6.519, 3.513, 2.397], [2.849, 10.675, 4.736], [5.331, 8.001, 6.983], [6.691, 8.6, 10.835], [0.325, 8.788, 2.168], [9.256, 3.216, 8.174], [3.807, 9.355, 8.466], [10.188, 2.344, 4.458], [8.159, 2.447, 6.149], [8.659, 6.055, 4.208], [0.814, 2.086, 0.695]], "W": [[9.159, 8.754, 4.244], [5.002, 5.67, 6.287], [1.454, 0.348, 2.712], [0.129, 6.976, 4.611], [9.746, 4.402, 5.966], [7.198, 7.453, 2.803], [2.681, 8.458, 6.128], [4.238, 3.732, 1.98], [0.931, 6.591, 7.06], [4.541, 8.08, 1.495], [5.27, 0.281, 4.341], [1.813, 2.425, 5.499], [1.396, 3.132, 2.928], [10.709, 5.012, 0.653], [9.085, 6.878, 6.579], [7.342, 5.06, 8.259], [10.812, 10.567, 0.547], [1.482, 8.621, 8.999], [4.812, 8.158, 4.257], [1.834, 7.054, 0.999], [4.561, 1.048, 8.419], [2.094, 10.868, 7.161], [9.619, 2.456, 1.876], [5.819, 2.965, 4.639], [5.555, 1.273, 1.871], [8.299, 4.909, 1.882], [9.96, 5.616, 8.908], [10.769, 1.613, 7.192], [8.27, 6.615, 10.819], [6.261, 4.393, 10.674], [10.779, 9.362, 6.552], [2.161, 0.395, 9.806], [4.43, 4.334, 8.661], [7.736, 1.203, 3.636], [8.757, 9.674, 10.003], [6.543, 9.834, 2.199], [8.513, 0.447, 7.913], [2.758, 3.113, 10.237], [1.744, 5.647, 9.53], [5.506, 6.775, 9.402], [6.3, 9.812, 8.43], [4.522, 10.284, 10.774], [7.067, 2.386, 8.997]]}}, "structure_relaxed_by_dft": {"cubic_cell_side_angstrom": 10.889, "positions_angstrom": {"Ni": [[10.626, 7.564, 10.783], [9.06, 0.21, 5.56], [8.714, 3.961, 10.293], [2.274, 9.598, 0.805], [2.528, 8.231, 3.211], [9.513, 1.465, 10.113], [4.026, 1.79, 6.025], [5.792, 5.916, 1.507], [2.173, 4.64, 1.079], [8.255, 3.546, 3.947], [6.346, 0.929, 6.56], [8.884, 8.799, 1.423], [7.623, 7.701, 8.544], [10.32, 4.54, 3.364], [6.853, 9.563, 5.471], [2.878, 6.356, 4.91], [4.554, 10.209, 6.431], [3.634, 4.032, 4.547], [3.392, 6.866, 7.982], [8.312, 0.229, 1.187], [2.449, 2.465, 7.911], [2.829, 4.665, 6.804], [9.931, 6.78, 2.255], [0.707, 9.264, 4.21], [6.83, 7.132, 5.215], [7.208, 4.794, 5.724], [3.645, 6.04, 2.671], [3.565, 1.789, 3.524], [9.881, 10.683, 3.021], [3.094, 1.292, 1.131], [8.577, 9.24, 7.01], [3.843, 10.27, 2.516], [10.722, 10.514, 8.742], [4.968, 2.233, 10.617], [6.77, 0.367, 10.303], [10.026, 8.05, 8.552], [5.718, 5.385, 3.836], [0.301, 3.236, 9.557], [1.151, 4.665, 5.095], [5.758, 3.26, 6.974], [0.681, 4.009, 7.449], [1.335, 5.823, 2.945], [3.536, 7.92, 10.233], [0.45, 0.367, 5.162], [3.972, 5.613, 0.029], [7.478, 2.322, 0.605], [6.522, 3.484, 2.351], [2.808, 10.569, 4.712], [5.292, 8.016, 6.937], [6.716, 8.712, 10.862], [0.356, 8.72, 2.029], [9.22, 3.229, 8.109], [3.825, 9.389, 8.482], [10.226, 2.281, 4.453], [8.128, 2.465, 6.101], [8.625, 6.009, 4.167], [0.795, 2.098, 0.667]], "W": [[8.982, 8.757, 4.345], [4.984, 5.704, 6.265], [1.363, 0.453, 2.746], [0.04, 6.935, 4.642], [9.736, 4.4, 5.941], [7.273, 7.324, 2.673], [2.682, 8.414, 6.103], [4.209, 3.703, 2.003], [0.941, 6.52, 7.063], [4.555, 8.069, 1.549], [5.293, 0.227, 4.367], [1.783, 2.363, 5.389], [1.437, 3.189, 2.874], [10.706, 4.896, 0.681], [8.975, 6.833, 6.542], [7.317, 5.113, 8.21], [10.768, 10.581, 0.538], [1.503, 8.66, 9.112], [4.801, 8.351, 4.284], [1.898, 7.095, 0.98], [4.559, 1.081, 8.405], [2.171, 0.017, 7.178], [9.592, 2.34, 1.937], [5.85, 2.867, 4.56], [5.565, 1.222, 1.857], [8.342, 4.84, 1.801], [9.95, 5.562, 8.883], [10.788, 1.6, 7.271], [8.243, 6.632, 10.777], [6.246, 4.404, 10.666], [0.119, 9.143, 6.552], [2.055, 0.44, 9.768], [4.406, 4.343, 8.668], [7.805, 1.106, 3.678], [8.771, 9.633, 9.927], [6.52, 9.731, 2.374], [8.411, 0.608, 7.91], [2.729, 3.12, 10.229], [1.733, 5.739, 9.532], [5.541, 6.842, 9.376], [6.334, 9.837, 8.293], [4.546, 10.305, 10.798], [6.974, 2.503, 8.99]]}}, "run_times": ["tight r²SCAN relaxation in our DFT code, 5 runs (100 atoms): 60 to 97 s each on 16 vCPUs (AMD EPYC, Intel Xeon).", "r²SCAN relaxations in our DFT code at a strain of each sign, 29 runs (100 atoms): 58 to 234 s each on 16 vCPUs (AMD EPYC, Intel Xeon)."]}